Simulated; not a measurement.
{"material": "amorphous Ta₀.₆Ti₀.₄O₁.₉₇N₀.₂₂ on 4H-SiC", "family": "amorphous insulators on GaN and silicon carbide", "design": {"channel": "4H-SiC", "host": "Ta", "guest": "Ti", "share": 0.4, "nitrogen": 0.1}, "what": "one periodic stack of amorphous Ta₀.₆Ti₀.₄O₁.₉₇N₀.₂₂ and 4H-SiC(0001), with two interfaces", "formula": "Ta18Ti12C120H24N8O69Si120", "method": "Quenched from the melt with the learned potential PET-MAD, and partly relaxed in r²SCAN with the channel's inner planes held. The barriers use this stack's line-up, HSE06 edges for the channel, and dielectric-dependent PBE0 edges for the vibrating glass. The channel is two mirrored halves, whose backs are capped with hydrogen and face each other across a gap.", "check_against_measurements": {"summary": "Barriers for holes were compared with 18 photoemission values from three groups, mostly of simple oxides on GaN. A change of insulator within one group's values was 0.63 eV off, against 1.03 eV for predicting no change, but among the metal oxides alone it was hardly better than predicting no change. Barriers for electrons failed the same check (1.6 eV off, no better than no change), and oxynitrides, the interface's own dipole and the other properties are unchecked.", "properties": {"barrier for holes": {"bar": "missed, with an error in a change of 0.63 eV, where 0.5 was allowed and predicting no change gives 1.03", "least_change_taken_as_resolved": "0.65 eV"}}, "failed": {"barrier for electrons": "an error in a change of 1.63 eV, against a bar of 0.50 and 1.60 for predicting no change"}}, "caveats": ["The hybrid's gaps of these glasses can miss those of real films by about 2 eV either way. Silica's is 9.9 eV against a measured 8.9 (Afanas'ev and Stesmans, 2000), and MgO's barriers on GaN are 2.3 eV for holes and 0.1 for electrons, against a measured 1.2 and 2.8 (Supardan and colleagues, 2019)."], "caution": "Some of these results are doubtful; see the notes after them.", "quench_ps": 13.8, "barriers_ev": {"electrons": -0.301, "holes": 1.726}, "r2scan_gap_at_one_k_point_ev": 1.367, "largest_force_left_ev_angstrom": 0.095, "structure_from_learned_potential": {"lattice_angstrom": [[9.228, 5.328, 0.0], [-9.228, 5.328, 0.0], [0.0, 0.0, 45.476]], "sites_fractional": [["Si", 0.0037, 0.5054, 0.6026], ["Si", 0.1656, 0.8349, 0.6015], ["Si", 0.0021, 0.0054, 0.6034], ["Si", 0.1639, 0.3367, 0.6025], ["Si", 0.3336, 0.6716, 0.6033], ["Si", 0.3312, 0.1724, 0.6028], ["Si", 0.4986, 0.5014, 0.6007], ["Si", 0.672, 0.8306, 0.6066], ["Si", 0.5011, 0.0036, 0.6024], ["Si", 0.6623, 0.3354, 0.6021], ["Si", 0.8344, 0.6686, 0.6025], ["Si", 0.8307, 0.1738, 0.6041], ["C", 0.1685, 0.6704, 0.5877], ["C", 0.3333, 0.0044, 0.5895], ["C", 0.1659, 0.1704, 0.5885], ["C", 0.3314, 0.5035, 0.5891], ["C", 0.5048, 0.8356, 0.5908], ["C", 0.4975, 0.3343, 0.5877], ["C", 0.6676, 0.6681, 0.5887], ["C", 0.8324, 0.0035, 0.5914], ["C", 0.666, 0.1704, 0.5884], ["C", 0.8332, 0.5012, 0.5894], ["C", 0.9993, 0.8374, 0.5889], ["C", 0.998, 0.3355, 0.5889], ["Si", 0.1671, 0.667, 0.547], ["Si", 0.3334, 0.001, 0.5475], ["Si", 0.1664, 0.1672, 0.5473], ["Si", 0.3325, 0.5007, 0.5474], ["Si", 0.5014, 0.8335, 0.5483], ["Si", 0.4995, 0.333, 0.5468], ["Si", 0.667, 0.6675, 0.5474], ["Si", 0.8326, 0.0004, 0.5485], ["Si", 0.6669, 0.1674, 0.5473], ["Si", 0.8332, 0.5001, 0.5476], ["Si", 0.9997, 0.8341, 0.5474], ["Si", 0.9994, 0.3334, 0.5475], ["C", 0.1667, 0.5, 0.5335], ["C", 0.3333, 0.8333, 0.5335], ["C", 0.1667, 1.0, 0.5335], ["C", 0.3333, 0.3333, 0.5335], ["C", 0.5, 0.6667, 0.5335], ["C", 0.5, 0.1667, 0.5335], ["C", 0.6667, 0.5, 0.5335], ["C", 0.8333, 0.8333, 0.5335], ["C", 0.6667, 1.0, 0.5335], ["C", 0.8333, 0.3333, 0.5335], ["C", 0.0, 0.6667, 0.5335], ["C", 0.0, 0.1667, 0.5335], ["Si", 0.1667, 0.5, 0.4919], ["Si", 0.3333, 0.8333, 0.4919], ["Si", 0.1667, 1.0, 0.4919], ["Si", 0.3333, 0.3333, 0.4919], ["Si", 0.5, 0.6667, 0.4919], ["Si", 0.5, 0.1667, 0.4919], ["Si", 0.6667, 0.5, 0.4919], ["Si", 0.8333, 0.8333, 0.4919], ["Si", 0.6667, 1.0, 0.4919], ["Si", 0.8333, 0.3333, 0.4919], ["Si", 0.0, 0.6667, 0.4919], ["Si", 0.0, 0.1667, 0.4919], ["C", 0.1667, 0.6667, 0.478], ["C", 0.3333, 0.0, 0.478], ["C", 0.1667, 0.1667, 0.478], ["C", 0.3333, 0.5, 0.478], ["C", 0.5, 0.8333, 0.478], ["C", 0.5, 0.3333, 0.478], ["C", 0.6667, 0.6667, 0.478], ["C", 0.8333, 0.0, 0.478], ["C", 0.6667, 0.1667, 0.478], ["C", 0.8333, 0.5, 0.478], ["C", 0.0, 0.8333, 0.478], ["C", 0.0, 0.3333, 0.478], ["Si", 0.1667, 0.6667, 0.4365], ["Si", 0.3333, 0.0, 0.4365], ["Si", 0.1667, 0.1667, 0.4365], ["Si", 0.3333, 0.5, 0.4365], ["Si", 0.5, 0.8333, 0.4365], ["Si", 0.5, 0.3333, 0.4365], ["Si", 0.6667, 0.6667, 0.4365], ["Si", 0.8333, 0.0, 0.4365], ["Si", 0.6667, 0.1667, 0.4365], ["Si", 0.8333, 0.5, 0.4365], ["Si", 0.0, 0.8333, 0.4365], ["Si", 0.0, 0.3333, 0.4365], ["C", 1.0, 0.5, 0.4228], ["C", 0.1667, 0.8333, 0.4228], ["C", 0.0, 0.0, 0.4228], ["C", 0.1667, 0.3333, 0.4228], ["C", 0.3333, 0.6667, 0.4228], ["C", 0.3333, 0.1667, 0.4228], ["C", 0.5, 0.5, 0.4228], ["C", 0.6667, 0.8333, 0.4228], ["C", 0.5, 1.0, 0.4228], ["C", 0.6667, 0.3333, 0.4228], ["C", 0.8333, 0.6667, 0.4228], ["C", 0.8333, 0.1667, 0.4228], ["Si", 1.0, 0.5, 0.3811], ["Si", 0.1667, 0.8333, 0.3811], ["Si", 0.0, 0.0, 0.3811], ["Si", 0.1667, 0.3333, 0.3811], ["Si", 0.3333, 0.6667, 0.3811], ["Si", 0.3333, 0.1667, 0.3811], ["Si", 0.5, 0.5, 0.3811], ["Si", 0.6667, 0.8333, 0.3811], ["Si", 0.5, 1.0, 0.3811], ["Si", 0.6667, 0.3333, 0.3811], ["Si", 0.8333, 0.6667, 0.3811], ["Si", 0.8333, 0.1667, 0.3811], ["C", 0.1667, 0.6667, 0.3673], ["C", 0.3333, 0.0, 0.3673], ["C", 0.1667, 0.1667, 0.3673], ["C", 0.3333, 0.5, 0.3673], ["C", 0.5, 0.8333, 0.3673], ["C", 0.5, 0.3333, 0.3673], ["C", 0.6667, 0.6667, 0.3673], ["C", 0.8333, 0.0, 0.3673], ["C", 0.6667, 0.1667, 0.3673], ["C", 0.8333, 0.5, 0.3673], ["C", 0.0, 0.8333, 0.3673], ["C", 0.0, 0.3333, 0.3673], ["H", 0.1667, 0.6667, 0.3437], ["H", 0.3333, 0.0, 0.3437], ["H", 0.1667, 0.1667, 0.3437], ["H", 0.3333, 0.5, 0.3437], ["H", 0.5, 0.8333, 0.3437], ["H", 0.5, 0.3333, 0.3437], ["H", 0.6667, 0.6667, 0.3437], ["H", 0.8333, 0.0, 0.3437], ["H", 0.6667, 0.1667, 0.3437], ["H", 0.8333, 0.5, 0.3437], ["H", 0.0, 0.8333, 0.3437], ["H", 0.0, 0.3333, 0.3437], ["Si", 0.0018, 0.5055, 0.9988], ["Si", 0.1651, 0.8355, 0.9995], ["Si", 0.9992, 0.0037, 0.0007], ["Si", 0.1651, 0.3342, 0.0007], ["Si", 0.3337, 0.6694, 0.0005], ["Si", 0.3345, 0.1701, 0.0011], ["Si", 0.501, 0.506, 0.0001], ["Si", 0.6659, 0.8397, 0.9999], ["Si", 0.5021, 0.0077, 0.9999], ["Si", 0.6668, 0.34, 0.9998], ["Si", 0.8333, 0.6696, 0.0001], ["Si", 0.8332, 0.1703, 0.0003], ["C", 0.1682, 0.6706, 0.0137], ["C", 0.3334, 0.002, 0.0134], ["C", 0.1673, 0.1685, 0.0143], ["C", 0.3329, 0.5018, 0.0137], ["C", 0.5001, 0.8392, 0.0136], ["C", 0.5004, 0.3386, 0.014], ["C", 0.6676, 0.6728, 0.0135], ["C", 0.8321, 0.0031, 0.0141], ["C", 0.6676, 0.1727, 0.0136], ["C", 0.8334, 0.5033, 0.0137], ["C", 0.9992, 0.8362, 0.0136], ["C", 0.9993, 0.3367, 0.0135], ["Si", 0.1668, 0.6673, 0.0551], ["Si", 0.3333, 0.9998, 0.0552], ["Si", 0.1669, 0.1669, 0.0556], ["Si", 0.3331, 0.5, 0.0553], ["Si", 0.5, 0.8346, 0.0553], ["Si", 0.5002, 0.3345, 0.0554], ["Si", 0.6671, 0.668, 0.0553], ["Si", 0.8329, 0.0002, 0.0555], ["Si", 0.667, 0.1679, 0.0553], ["Si", 0.8334, 0.5003, 0.0551], ["Si", 0.9997, 0.8335, 0.0552], ["Si", 0.9997, 0.3341, 0.0551], ["C", 0.1667, 0.5, 0.0691], ["C", 0.3333, 0.8333, 0.0691], ["C", 0.1667, 1.0, 0.0691], ["C", 0.3333, 0.3333, 0.0691], ["C", 0.5, 0.6667, 0.0691], ["C", 0.5, 0.1667, 0.0691], ["C", 0.6667, 0.5, 0.0691], ["C", 0.8333, 0.8333, 0.0691], ["C", 0.6667, 1.0, 0.0691], ["C", 0.8333, 0.3333, 0.0691], ["C", 0.0, 0.6667, 0.0691], ["C", 0.0, 0.1667, 0.0691], ["Si", 0.1667, 0.5, 0.1107], ["Si", 0.3333, 0.8333, 0.1107], ["Si", 0.1667, 1.0, 0.1107], ["Si", 0.3333, 0.3333, 0.1107], ["Si", 0.5, 0.6667, 0.1107], ["Si", 0.5, 0.1667, 0.1107], ["Si", 0.6667, 0.5, 0.1107], ["Si", 0.8333, 0.8333, 0.1107], ["Si", 0.6667, 1.0, 0.1107], ["Si", 0.8333, 0.3333, 0.1107], ["Si", 0.0, 0.6667, 0.1107], ["Si", 0.0, 0.1667, 0.1107], ["C", 0.1667, 0.6667, 0.1246], ["C", 0.3333, 0.0, 0.1246], ["C", 0.1667, 0.1667, 0.1246], ["C", 0.3333, 0.5, 0.1246], ["C", 0.5, 0.8333, 0.1246], ["C", 0.5, 0.3333, 0.1246], ["C", 0.6667, 0.6667, 0.1246], ["C", 0.8333, 0.0, 0.1246], ["C", 0.6667, 0.1667, 0.1246], ["C", 0.8333, 0.5, 0.1246], ["C", 0.0, 0.8333, 0.1246], ["C", 0.0, 0.3333, 0.1246], ["Si", 0.1667, 0.6667, 0.1661], ["Si", 0.3333, 0.0, 0.1661], ["Si", 0.1667, 0.1667, 0.1661], ["Si", 0.3333, 0.5, 0.1661], ["Si", 0.5, 0.8333, 0.1661], ["Si", 0.5, 0.3333, 0.1661], ["Si", 0.6667, 0.6667, 0.1661], ["Si", 0.8333, 0.0, 0.1661], ["Si", 0.6667, 0.1667, 0.1661], ["Si", 0.8333, 0.5, 0.1661], ["Si", 0.0, 0.8333, 0.1661], ["Si", 0.0, 0.3333, 0.1661], ["C", 1.0, 0.5, 0.1798], ["C", 0.1667, 0.8333, 0.1798], ["C", 0.0, 0.0, 0.1798], ["C", 0.1667, 0.3333, 0.1798], ["C", 0.3333, 0.6667, 0.1798], ["C", 0.3333, 0.1667, 0.1798], ["C", 0.5, 0.5, 0.1798], ["C", 0.6667, 0.8333, 0.1798], ["C", 0.5, 1.0, 0.1798], ["C", 0.6667, 0.3333, 0.1798], ["C", 0.8333, 0.6667, 0.1798], ["C", 0.8333, 0.1667, 0.1798], ["Si", 1.0, 0.5, 0.2215], ["Si", 0.1667, 0.8333, 0.2215], ["Si", 0.0, 0.0, 0.2215], ["Si", 0.1667, 0.3333, 0.2215], ["Si", 0.3333, 0.6667, 0.2215], ["Si", 0.3333, 0.1667, 0.2215], ["Si", 0.5, 0.5, 0.2215], ["Si", 0.6667, 0.8333, 0.2215], ["Si", 0.5, 1.0, 0.2215], ["Si", 0.6667, 0.3333, 0.2215], ["Si", 0.8333, 0.6667, 0.2215], ["Si", 0.8333, 0.1667, 0.2215], ["C", 0.1667, 0.6667, 0.2353], ["C", 0.3333, 0.0, 0.2353], ["C", 0.1667, 0.1667, 0.2353], ["C", 0.3333, 0.5, 0.2353], ["C", 0.5, 0.8333, 0.2353], ["C", 0.5, 0.3333, 0.2353], ["C", 0.6667, 0.6667, 0.2353], ["C", 0.8333, 0.0, 0.2353], ["C", 0.6667, 0.1667, 0.2353], ["C", 0.8333, 0.5, 0.2353], ["C", 0.0, 0.8333, 0.2353], ["C", 0.0, 0.3333, 0.2353], ["H", 0.1667, 0.6667, 0.2589], ["H", 0.3333, 0.0, 0.2589], ["H", 0.1667, 0.1667, 0.2589], ["H", 0.3333, 0.5, 0.2589], ["H", 0.5, 0.8333, 0.2589], ["H", 0.5, 0.3333, 0.2589], ["H", 0.6667, 0.6667, 0.2589], ["H", 0.8333, 0.0, 0.2589], ["H", 0.6667, 0.1667, 0.2589], ["H", 0.8333, 0.5, 0.2589], ["H", 0.0, 0.8333, 0.2589], ["H", 0.0, 0.3333, 0.2589], ["O", 0.2058, 0.808, 0.7491], ["O", 0.1505, 0.8328, 0.9638], ["O", 0.652, 0.3446, 0.9635], ["O", 0.152, 0.316, 0.9651], ["Ta", 0.1433, 0.1759, 0.6667], ["Ta", 0.0196, 0.206, 0.8425], ["O", 0.6503, 0.8474, 0.9631], ["Ta", 0.164, 0.4984, 0.8981], ["Ti", 0.2295, 0.1897, 0.8005], ["O", 0.1722, 0.1565, 0.9168], ["O", 0.6376, 0.6549, 0.9171], ["Ta", 0.4927, 0.3605, 0.6661], ["O", 0.8395, 0.5489, 0.9148], ["O", 0.0088, 0.0979, 0.806], ["O", 0.4359, 0.3226, 0.7913], ["O", 0.8014, 0.0386, 0.7498], ["O", 0.5438, 0.0565, 0.7538], ["O", 0.6188, 0.374, 0.7452], ["O", 0.9253, 0.7276, 0.696], ["O", 0.6366, 0.3249, 0.6382], ["Ti", 0.6713, 0.1971, 0.864], ["N", 0.0089, 0.532, 0.9622], ["O", 0.331, 0.1103, 0.7409], ["Ti", 0.4282, 0.3313, 0.752], ["O", 0.7387, 0.8385, 0.7018], ["O", 0.0254, 0.334, 0.9163], ["O", 0.3279, 0.6812, 0.6394], ["N", 0.5071, 0.8496, 0.9143], ["O", 0.2148, 0.3319, 0.8217], ["O", 0.2081, 0.2382, 0.7604], ["O", 0.5131, 0.2111, 0.6857], ["Ta", 0.4761, 0.1687, 0.9356], ["O", 0.7131, 0.7642, 0.778], ["O", 0.223, 0.8219, 0.6917], ["Ta", 0.4878, 0.6813, 0.9352], ["N", 0.0217, 0.5165, 0.6399], ["O", 0.1501, 0.3282, 0.6386], ["O", 0.2492, 0.0219, 0.7968], ["O", 0.8426, 0.0422, 0.9161], ["O", 0.3263, 0.3155, 0.688], ["Ta", 0.6369, 0.1574, 0.6671], ["O", 0.324, 0.1935, 0.6393], ["Ti", 0.3464, 0.5327, 0.8362], ["O", 0.8372, 0.6725, 0.6383], ["N", 0.4935, 0.5057, 0.8456], ["O", 0.3513, 0.168, 0.9652], ["O", 0.7176, 0.4909, 0.8053], ["O", 0.9342, 0.5911, 0.7513], ["O", 0.4307, 0.943, 0.801], ["O", 0.8005, 0.3181, 0.6875], ["O", 0.1624, 0.825, 0.6371], ["O", 0.341, 0.6857, 0.8623], ["Ta", 0.3416, 0.8349, 0.8835], ["O", 0.6432, 0.1576, 0.9122], ["O", 0.3991, 0.6285, 0.8011], ["Ti", 0.6604, 0.9277, 0.7223], ["O", 0.5008, 0.0118, 0.8634], ["O", 0.8271, 0.1551, 0.9641], ["Ta", 0.1479, 0.0, 0.8883], ["O", 0.5072, 0.7914, 0.7434], ["Ti", 0.5174, 0.6701, 0.7696], ["Ta", 0.9829, 0.38, 0.6718], ["O", 0.4938, 0.4875, 0.6361], ["Ta", 0.0303, 0.169, 0.9372], ["O", 0.3371, 0.026, 0.9106], ["Ta", 0.6754, 0.0183, 0.9334], ["Ti", 0.3442, 0.9674, 0.7651], ["O", 0.3534, 0.669, 0.965], ["O", 0.3622, 0.1967, 0.8398], ["Ta", 0.0684, 0.6991, 0.7165], ["O", 0.021, 0.8478, 0.9092], ["N", 0.2262, 0.9053, 0.8602], ["Ta", 0.7751, 0.4464, 0.7705], ["O", 0.6319, 0.5384, 0.6851], ["O", 0.0012, 0.9428, 0.7581], ["O", 0.5216, 0.0345, 0.9631], ["O", 0.6928, 0.8105, 0.6421], ["O", 0.132, 0.4176, 0.86], ["N", 0.1674, 0.68, 0.9069], ["O", 0.7284, 0.9953, 0.8052], ["Ti", 0.8522, 0.9549, 0.7789], ["O", 0.7994, 0.288, 0.7794], ["Ti", 0.1419, 0.0732, 0.7361], ["Ti", 0.5532, 0.3849, 0.8331], ["O", 0.5136, 0.0215, 0.638], ["Ta", 0.6765, 0.5181, 0.9344], ["Ti", 0.1855, 0.6952, 0.6594], ["O", 0.3376, 0.5243, 0.913], ["Ti", 0.3666, 0.0294, 0.8321], ["O", 0.0285, 0.2359, 0.6871], ["O", 0.1032, 0.0397, 0.6975], ["O", 0.6574, 0.355, 0.8644], ["O", 0.4584, 0.5096, 0.7468], ["O", 0.8428, 0.2041, 0.8542], ["O", 0.8295, 0.6606, 0.9637], ["Ta", 0.7703, 0.7244, 0.673], ["O", 0.8199, 0.1964, 0.6402], ["O", 0.6183, 0.0159, 0.6933], ["N", 0.0826, 0.5473, 0.6968], ["O", 0.0192, 0.023, 0.6396], ["Ta", 0.6418, 0.0932, 0.7905], ["N", 0.0487, 0.0841, 0.8653], ["O", 0.5181, 0.5271, 0.9641], ["Ta", 0.0243, 0.6742, 0.9372], ["O", 0.5216, 0.3425, 0.917], ["O", 0.9963, 0.0194, 0.9651], ["O", 0.599, 0.1869, 0.8222]]}, "structure_after_r2scan": {"lattice_angstrom": [[9.228, 5.328, 0.0], [-9.228, 5.328, 0.0], [0.0, 0.0, 45.476]], "sites_fractional": [["Si", 0.0033, 0.5024, 0.602], ["Si", 0.165, 0.8321, 0.6015], ["Si", 0.0019, 0.002, 0.603], ["Si", 0.1622, 0.3331, 0.6026], ["Si", 0.3337, 0.6695, 0.6032], ["Si", 0.3308, 0.1694, 0.6023], ["Si", 0.4979, 0.4985, 0.6007], ["Si", 0.6719, 0.8273, 0.6067], ["Si", 0.5012, 0.001, 0.6025], ["Si", 0.6618, 0.3323, 0.602], ["Si", 0.8338, 0.6656, 0.6023], ["Si", 0.8297, 0.1698, 0.6034], ["C", 0.1684, 0.6683, 0.5876], ["C", 0.3331, 0.0017, 0.5896], ["C", 0.1654, 0.1681, 0.5885], ["C", 0.3305, 0.5007, 0.5894], ["C", 0.5048, 0.8335, 0.5909], ["C", 0.4974, 0.3322, 0.5876], ["C", 0.6668, 0.6651, 0.5888], ["C", 0.8323, 0.0005, 0.5913], ["C", 0.6652, 0.1676, 0.5883], ["C", 0.8326, 0.4986, 0.5894], ["C", 0.9988, 0.8344, 0.5888], ["C", 0.9974, 0.3325, 0.5886], ["Si", 0.1671, 0.6667, 0.5469], ["Si", 0.3334, 0.0005, 0.5475], ["Si", 0.1663, 0.1669, 0.5472], ["Si", 0.3322, 0.5001, 0.5475], ["Si", 0.5016, 0.8331, 0.5483], ["Si", 0.4995, 0.3327, 0.5468], ["Si", 0.6668, 0.6669, 0.5474], ["Si", 0.8325, 0.9998, 0.5484], ["Si", 0.6666, 0.1669, 0.5472], ["Si", 0.833, 0.4995, 0.5475], ["Si", 0.9996, 0.8335, 0.5473], ["Si", 0.9993, 0.3329, 0.5473], ["C", 0.1667, 0.5, 0.5335], ["C", 0.3333, 0.8333, 0.5335], ["C", 0.1667, 1.0, 0.5335], ["C", 0.3333, 0.3333, 0.5335], ["C", 0.5, 0.6667, 0.5335], ["C", 0.5, 0.1667, 0.5335], ["C", 0.6667, 0.5, 0.5335], ["C", 0.8333, 0.8333, 0.5335], ["C", 0.6667, 1.0, 0.5335], ["C", 0.8333, 0.3333, 0.5335], ["C", 0.0, 0.6667, 0.5335], ["C", 0.0, 0.1667, 0.5335], ["Si", 0.1667, 0.5, 0.4919], ["Si", 0.3333, 0.8333, 0.4919], ["Si", 0.1667, 1.0, 0.4919], ["Si", 0.3333, 0.3333, 0.4919], ["Si", 0.5, 0.6667, 0.4919], ["Si", 0.5, 0.1667, 0.4919], ["Si", 0.6667, 0.5, 0.4919], ["Si", 0.8333, 0.8333, 0.4919], ["Si", 0.6667, 1.0, 0.4919], ["Si", 0.8333, 0.3333, 0.4919], ["Si", 0.0, 0.6667, 0.4919], ["Si", 0.0, 0.1667, 0.4919], ["C", 0.1667, 0.6667, 0.478], ["C", 0.3333, 0.0, 0.478], ["C", 0.1667, 0.1667, 0.478], ["C", 0.3333, 0.5, 0.478], ["C", 0.5, 0.8333, 0.478], ["C", 0.5, 0.3333, 0.478], ["C", 0.6667, 0.6667, 0.478], ["C", 0.8333, 0.0, 0.478], ["C", 0.6667, 0.1667, 0.478], ["C", 0.8333, 0.5, 0.478], ["C", 0.0, 0.8333, 0.478], ["C", 0.0, 0.3333, 0.478], ["Si", 0.1667, 0.6667, 0.4365], ["Si", 0.3333, 0.0, 0.4365], ["Si", 0.1667, 0.1667, 0.4365], ["Si", 0.3333, 0.5, 0.4365], ["Si", 0.5, 0.8333, 0.4365], ["Si", 0.5, 0.3333, 0.4365], ["Si", 0.6667, 0.6667, 0.4365], ["Si", 0.8333, 0.0, 0.4365], ["Si", 0.6667, 0.1667, 0.4365], ["Si", 0.8333, 0.5, 0.4365], ["Si", 0.0, 0.8333, 0.4365], ["Si", 0.0, 0.3333, 0.4365], ["C", 1.0, 0.5, 0.4228], ["C", 0.1667, 0.8333, 0.4228], ["C", 0.0, 0.0, 0.4228], ["C", 0.1667, 0.3333, 0.4228], ["C", 0.3333, 0.6667, 0.4228], ["C", 0.3333, 0.1667, 0.4228], ["C", 0.5, 0.5, 0.4228], ["C", 0.6667, 0.8333, 0.4228], ["C", 0.5, 1.0, 0.4228], ["C", 0.6667, 0.3333, 0.4228], ["C", 0.8333, 0.6667, 0.4228], ["C", 0.8333, 0.1667, 0.4228], ["Si", 1.0, 0.5, 0.3811], ["Si", 0.1667, 0.8333, 0.3811], ["Si", 0.0, 0.0, 0.3811], ["Si", 0.1667, 0.3333, 0.3811], ["Si", 0.3333, 0.6667, 0.3811], ["Si", 0.3333, 0.1667, 0.3811], ["Si", 0.5, 0.5, 0.3811], ["Si", 0.6667, 0.8333, 0.3811], ["Si", 0.5, 1.0, 0.3811], ["Si", 0.6667, 0.3333, 0.3811], ["Si", 0.8333, 0.6667, 0.3811], ["Si", 0.8333, 0.1667, 0.3811], ["C", 0.1667, 0.6667, 0.3673], ["C", 0.3333, 0.0, 0.3673], ["C", 0.1667, 0.1667, 0.3673], ["C", 0.3333, 0.5, 0.3673], ["C", 0.5, 0.8333, 0.3673], ["C", 0.5, 0.3333, 0.3673], ["C", 0.6667, 0.6667, 0.3673], ["C", 0.8333, 0.0, 0.3673], ["C", 0.6667, 0.1667, 0.3673], ["C", 0.8333, 0.5, 0.3673], ["C", 0.0, 0.8333, 0.3673], ["C", 0.0, 0.3333, 0.3673], ["H", 0.1667, 0.6667, 0.3437], ["H", 0.3333, 0.0, 0.3437], ["H", 0.1667, 0.1667, 0.3437], ["H", 0.3333, 0.5, 0.3437], ["H", 0.5, 0.8333, 0.3437], ["H", 0.5, 0.3333, 0.3437], ["H", 0.6667, 0.6667, 0.3437], ["H", 0.8333, 0.0, 0.3437], ["H", 0.6667, 0.1667, 0.3437], ["H", 0.8333, 0.5, 0.3437], ["H", 0.0, 0.8333, 0.3437], ["H", 0.0, 0.3333, 0.3437], ["Si", 0.002, 0.4999, 0.999], ["Si", 0.1652, 0.8303, 0.9992], ["Si", 0.9993, 0.9985, 0.0007], ["Si", 0.1649, 0.3289, 0.0002], ["Si", 0.3338, 0.6645, 0.0005], ["Si", 0.3352, 0.1656, 0.0005], ["Si", 0.5013, 0.501, 0.0003], ["Si", 0.6658, 0.8343, 0.0001], ["Si", 0.5024, 0.0029, 0.9999], ["Si", 0.6674, 0.3352, 0.9999], ["Si", 0.834, 0.6651, 0.0001], ["Si", 0.8333, 0.165, 0.0], ["C", 0.1685, 0.6663, 0.0136], ["C", 0.3334, 0.9977, 0.0131], ["C", 0.168, 0.1644, 0.014], ["C", 0.3326, 0.497, 0.0136], ["C", 0.5001, 0.8348, 0.0135], ["C", 0.5005, 0.3341, 0.0138], ["C", 0.668, 0.6684, 0.0135], ["C", 0.8323, 0.9986, 0.014], ["C", 0.668, 0.1684, 0.0135], ["C", 0.8339, 0.4992, 0.0137], ["C", 0.9998, 0.832, 0.0134], ["C", 0.9996, 0.3319, 0.0133], ["Si", 0.1669, 0.6666, 0.0551], ["Si", 0.3331, 0.9989, 0.0551], ["Si", 0.1671, 0.1663, 0.0554], ["Si", 0.3328, 0.4989, 0.0553], ["Si", 0.4998, 0.8339, 0.0553], ["Si", 0.5, 0.3336, 0.0554], ["Si", 0.6672, 0.6673, 0.0553], ["Si", 0.8328, 0.9994, 0.0554], ["Si", 0.6671, 0.1673, 0.0552], ["Si", 0.8334, 0.4996, 0.0552], ["Si", 0.9998, 0.8328, 0.0552], ["Si", 0.9996, 0.3332, 0.055], ["C", 0.1667, 0.5, 0.0691], ["C", 0.3333, 0.8333, 0.0691], ["C", 0.1667, 1.0, 0.0691], ["C", 0.3333, 0.3333, 0.0691], ["C", 0.5, 0.6667, 0.0691], ["C", 0.5, 0.1667, 0.0691], ["C", 0.6667, 0.5, 0.0691], ["C", 0.8333, 0.8333, 0.0691], ["C", 0.6667, 1.0, 0.0691], ["C", 0.8333, 0.3333, 0.0691], ["C", 0.0, 0.6667, 0.0691], ["C", 0.0, 0.1667, 0.0691], ["Si", 0.1667, 0.5, 0.1107], ["Si", 0.3333, 0.8333, 0.1107], ["Si", 0.1667, 1.0, 0.1107], ["Si", 0.3333, 0.3333, 0.1107], ["Si", 0.5, 0.6667, 0.1107], ["Si", 0.5, 0.1667, 0.1107], ["Si", 0.6667, 0.5, 0.1107], ["Si", 0.8333, 0.8333, 0.1107], ["Si", 0.6667, 1.0, 0.1107], ["Si", 0.8333, 0.3333, 0.1107], ["Si", 0.0, 0.6667, 0.1107], ["Si", 0.0, 0.1667, 0.1107], ["C", 0.1667, 0.6667, 0.1246], ["C", 0.3333, 0.0, 0.1246], ["C", 0.1667, 0.1667, 0.1246], ["C", 0.3333, 0.5, 0.1246], ["C", 0.5, 0.8333, 0.1246], ["C", 0.5, 0.3333, 0.1246], ["C", 0.6667, 0.6667, 0.1246], ["C", 0.8333, 0.0, 0.1246], ["C", 0.6667, 0.1667, 0.1246], ["C", 0.8333, 0.5, 0.1246], ["C", 0.0, 0.8333, 0.1246], ["C", 0.0, 0.3333, 0.1246], ["Si", 0.1667, 0.6667, 0.1661], ["Si", 0.3333, 0.0, 0.1661], ["Si", 0.1667, 0.1667, 0.1661], ["Si", 0.3333, 0.5, 0.1661], ["Si", 0.5, 0.8333, 0.1661], ["Si", 0.5, 0.3333, 0.1661], ["Si", 0.6667, 0.6667, 0.1661], ["Si", 0.8333, 0.0, 0.1661], ["Si", 0.6667, 0.1667, 0.1661], ["Si", 0.8333, 0.5, 0.1661], ["Si", 0.0, 0.8333, 0.1661], ["Si", 0.0, 0.3333, 0.1661], ["C", 1.0, 0.5, 0.1798], ["C", 0.1667, 0.8333, 0.1798], ["C", 0.0, 0.0, 0.1798], ["C", 0.1667, 0.3333, 0.1798], ["C", 0.3333, 0.6667, 0.1798], ["C", 0.3333, 0.1667, 0.1798], ["C", 0.5, 0.5, 0.1798], ["C", 0.6667, 0.8333, 0.1798], ["C", 0.5, 1.0, 0.1798], ["C", 0.6667, 0.3333, 0.1798], ["C", 0.8333, 0.6667, 0.1798], ["C", 0.8333, 0.1667, 0.1798], ["Si", 1.0, 0.5, 0.2215], ["Si", 0.1667, 0.8333, 0.2215], ["Si", 0.0, 0.0, 0.2215], ["Si", 0.1667, 0.3333, 0.2215], ["Si", 0.3333, 0.6667, 0.2215], ["Si", 0.3333, 0.1667, 0.2215], ["Si", 0.5, 0.5, 0.2215], ["Si", 0.6667, 0.8333, 0.2215], ["Si", 0.5, 1.0, 0.2215], ["Si", 0.6667, 0.3333, 0.2215], ["Si", 0.8333, 0.6667, 0.2215], ["Si", 0.8333, 0.1667, 0.2215], ["C", 0.1667, 0.6667, 0.2353], ["C", 0.3333, 0.0, 0.2353], ["C", 0.1667, 0.1667, 0.2353], ["C", 0.3333, 0.5, 0.2353], ["C", 0.5, 0.8333, 0.2353], ["C", 0.5, 0.3333, 0.2353], ["C", 0.6667, 0.6667, 0.2353], ["C", 0.8333, 0.0, 0.2353], ["C", 0.6667, 0.1667, 0.2353], ["C", 0.8333, 0.5, 0.2353], ["C", 0.0, 0.8333, 0.2353], ["C", 0.0, 0.3333, 0.2353], ["H", 0.1667, 0.6667, 0.2589], ["H", 0.3333, 0.0, 0.2589], ["H", 0.1667, 0.1667, 0.2589], ["H", 0.3333, 0.5, 0.2589], ["H", 0.5, 0.8333, 0.2589], ["H", 0.5, 0.3333, 0.2589], ["H", 0.6667, 0.6667, 0.2589], ["H", 0.8333, 0.0, 0.2589], ["H", 0.6667, 0.1667, 0.2589], ["H", 0.8333, 0.5, 0.2589], ["H", 0.0, 0.8333, 0.2589], ["H", 0.0, 0.3333, 0.2589], ["O", 0.2009, 0.7659, 0.7498], ["O", 0.1521, 0.8216, 0.9632], ["O", 0.6551, 0.3381, 0.9634], ["O", 0.1516, 0.3063, 0.9645], ["Ta", 0.1435, 0.1648, 0.6668], ["Ta", 0.0212, 0.1797, 0.8404], ["O", 0.6502, 0.8376, 0.9631], ["Ta", 0.1705, 0.4788, 0.8961], ["Ti", 0.2298, 0.1527, 0.8002], ["O", 0.1679, 0.1398, 0.9157], ["O", 0.6402, 0.6458, 0.9172], ["Ta", 0.4933, 0.3547, 0.6655], ["O", 0.8437, 0.5393, 0.9147], ["O", 0.0127, 0.0649, 0.8042], ["O", 0.4353, 0.2857, 0.7898], ["O", 0.7843, 0.003, 0.7537], ["O", 0.5434, 0.0067, 0.7532], ["O", 0.6174, 0.3216, 0.7455], ["O", 0.92, 0.7054, 0.6967], ["O", 0.6356, 0.3194, 0.6383], ["Ti", 0.673, 0.1691, 0.8628], ["N", 0.0093, 0.52, 0.9621], ["O", 0.3321, 0.0648, 0.7399], ["Ti", 0.4291, 0.2873, 0.7504], ["O", 0.7444, 0.8353, 0.702], ["O", 0.0284, 0.3194, 0.9147], ["O", 0.3283, 0.6792, 0.6394], ["N", 0.5076, 0.8343, 0.9143], ["O", 0.2132, 0.3023, 0.8183], ["O", 0.2102, 0.1944, 0.7588], ["O", 0.5151, 0.2065, 0.686], ["Ta", 0.4811, 0.1619, 0.9354], ["O", 0.7054, 0.7232, 0.7769], ["O", 0.2121, 0.806, 0.6927], ["Ta", 0.4858, 0.6649, 0.9358], ["N", 0.0225, 0.51, 0.6393], ["O", 0.1426, 0.3203, 0.6391], ["O", 0.2503, 0.9853, 0.7958], ["O", 0.8425, 0.0279, 0.9162], ["O", 0.325, 0.306, 0.6874], ["Ta", 0.6377, 0.1494, 0.6678], ["O", 0.3238, 0.1891, 0.6389], ["Ti", 0.3438, 0.501, 0.8333], ["O", 0.8375, 0.6656, 0.6383], ["N", 0.4902, 0.4735, 0.8427], ["O", 0.3542, 0.1625, 0.9645], ["O", 0.7155, 0.4536, 0.804], ["O", 0.9289, 0.5493, 0.7503], ["O", 0.4329, 0.9053, 0.801], ["O", 0.8058, 0.3084, 0.6866], ["O", 0.1606, 0.8198, 0.6371], ["O", 0.3403, 0.6556, 0.8623], ["Ta", 0.3474, 0.8086, 0.8833], ["O", 0.6437, 0.1421, 0.9119], ["O", 0.3934, 0.5903, 0.7975], ["Ti", 0.6504, 0.9068, 0.7227], ["O", 0.5046, 0.9829, 0.8629], ["O", 0.8273, 0.1465, 0.9638], ["Ta", 0.1573, 0.9843, 0.8876], ["O", 0.4993, 0.7457, 0.7394], ["Ti", 0.5135, 0.6286, 0.7661], ["Ta", 0.9861, 0.3651, 0.6695], ["O", 0.4919, 0.4826, 0.6362], ["Ta", 0.0313, 0.1562, 0.937], ["O", 0.3431, 0.0218, 0.91], ["Ta", 0.6768, 0.0059, 0.9339], ["Ti", 0.3436, 0.9254, 0.7646], ["O", 0.352, 0.6597, 0.9649], ["O", 0.3617, 0.1653, 0.8377], ["Ta", 0.0618, 0.6697, 0.7164], ["O", 0.0286, 0.8324, 0.9078], ["N", 0.233, 0.8817, 0.8601], ["Ta", 0.7756, 0.4031, 0.7703], ["O", 0.6298, 0.5336, 0.6849], ["O", 0.9887, 0.9019, 0.7563], ["O", 0.5223, 0.0263, 0.9629], ["O", 0.6934, 0.8049, 0.6422], ["O", 0.1405, 0.3897, 0.8582], ["N", 0.1712, 0.6588, 0.9063], ["O", 0.7303, 0.9547, 0.8082], ["Ti", 0.8459, 0.913, 0.7793], ["O", 0.802, 0.2468, 0.7805], ["Ti", 0.1411, 0.029, 0.7356], ["Ti", 0.5511, 0.3513, 0.8309], ["O", 0.5148, 0.0171, 0.6382], ["Ta", 0.6821, 0.5115, 0.9346], ["Ti", 0.1816, 0.6872, 0.6587], ["O", 0.3393, 0.5046, 0.9135], ["Ti", 0.3705, 0.9973, 0.831], ["O", 0.0228, 0.217, 0.6868], ["O", 0.1066, 0.0262, 0.6971], ["O", 0.6532, 0.3236, 0.8625], ["O", 0.4625, 0.4665, 0.7445], ["O", 0.8466, 0.1822, 0.8532], ["O", 0.8316, 0.6535, 0.9637], ["Ta", 0.7729, 0.7175, 0.6729], ["O", 0.819, 0.1899, 0.6397], ["O", 0.6202, 0.007, 0.694], ["N", 0.0862, 0.5292, 0.6954], ["O", 0.0204, 0.0153, 0.6392], ["Ta", 0.6469, 0.0493, 0.7901], ["N", 0.0592, 0.0641, 0.8631], ["O", 0.5189, 0.519, 0.9642], ["Ta", 0.0303, 0.6611, 0.9367], ["O", 0.5295, 0.3357, 0.9164], ["O", 0.9964, 0.0079, 0.965], ["O", 0.5985, 0.1488, 0.8208]]}, "definitions": "The barrier for holes is the channel's valence edge less the insulator's, and that for electrons is the insulator's conduction edge less the channel's. By our own rule, the glass's valence edge passes over one filled level for every 20 anions, which in oxides usually puts it 0.2 to 0.7 eV under the highest, and with nitrogen can put it further. Its conduction edge passes over up to as many empty levels that are spread over fewer than ten atoms.", "notes_on_the_results": {"known_limit": "Against 12 measured cases on GaN and SiC, ten of this method's conduction edges were within about 0.8 eV, as often high as low. MgO's was about 3 eV too low, and that of an oxide of Al and Ti 1.5 eV too high. So a change in the barrier for electrons between insulators was no better than predicting none. "}, "run_times": ["r²SCAN and HSE06 on the channel's crystal (8 atoms): 8 s on 16 vCPUs (Intel Xeon).", "melt, quench and vibrations of the glass with PET-MAD, 6 runs (102 atoms): 903 to 2,174 s each on 4 vCPUs (AMD EPYC, Intel Xeon).", "r²SCAN relaxation of the glass in the DFT code, 6 runs (102 atoms): 172 to 841 s each on 16 vCPUs (AMD EPYC, Intel Xeon).", "levels of the glass in the DFT code, once with HSE06 and twice with dielectric-dependent PBE0, 6 runs (102 atoms): 287 to 978 s each on 16 vCPUs (AMD EPYC, Intel Xeon).", "melt and quench of the insulator on the channel with PET-MAD, 10 runs (275 atoms): 921 to 2,234 s each on 16 vCPUs (AMD EPYC, Intel Xeon).", "r²SCAN relaxation of the stack in the DFT code, 10 runs (371 atoms): 203 to 427 s each on 16 vCPUs (AMD EPYC, Intel Xeon)."]}